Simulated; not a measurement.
{"formula": "Cs2Zn3GeP4", "space_group": "C222", "property": "Bader charges", "method": {"name": "r²SCAN+rVV10, with Bader's analysis of the density", "program": "our DFT code", "known_error": "In our tests on over 100 crystals, our DFT code's and VASP's mean charges of an element differed by 0.01 e in the median, and by about 0.3 e at most, in perchlorates, where our DFT code's match a calculation with all the electrons."}, "notes": ["A Bader charge is not an oxidation state: in a salt it's usually smaller, and in an alloy it also counts how the atoms share the space.", "Our own script averages the atoms' charges, and gives any maximum of the density on a bond between two like atoms of a non-metal or metalloid to those atoms."], "caution": "The crystal's structure or ground state is in some doubt; see the notes after the results.", "values": {"mean_charges_e": {"Cs": 0.77, "Zn": 0.64, "Ge": 0.7, "P": -1.04}, "mean_basin_volumes_Å3": {"Cs": 34.2, "Zn": 13.7, "Ge": 15.3, "P": 28.2}}, "structure": {"cell": {"a": 5.67, "b": 14.804, "c": 5.663}, "sites": [["Cs", "4k", 0.25, 0.25, 0.2442], ["Zn", "2a", 0, 0, 0], ["Zn", "2b", 0, 0.5, 0], ["Zn", "2c", 0.5, 0, 0.5], ["Ge", "2d", 0, 0, 0.5], ["P", "8l", 0.2399, 0.0953, 0.7394]], "relaxed_in": "r²SCAN+rVV10", "starting_structure": "a calculated one, made by putting other elements into a structure from the Materials Project or the Crystallography Open Database and relaxing it with the learned potential PET-OMat"}, "ground_state": {"method": "r²SCAN+rVV10", "program": "our DFT code", "energy_above_hull_meV_per_atom": 9, "magnetic_order": "none"}, "notes_on_the_results": {"notes": ["The remaining notes are on the crystal's structure and ground state.", "In r²SCAN+rVV10, a gap as narrow as this crystal's is often half the real one, or less."]}, "run_times": {"this_property": ["Our DFT code, r²SCAN+rVV10 single point with Bader charges (10 atoms, 160 k-points): 52 s on 4 vCPUs (Intel Xeon)."]}}